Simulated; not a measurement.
{"formula": "MgTeO4", "space_group": "Pbcn", "property": "spin–orbit splittings at the band edges", "method": {"name": "r²SCAN with spin–orbit coupling", "program": "dft", "known_error": "In our tests on 11 semiconductors with no atom heavier than tellurium, r²SCAN's split-off energies were typically 5% under the measured ones (in Carrier and Wei, arXiv:cond-mat/0403409), while its gaps are usually too narrow, and its spin splittings have had only one test against measurement (Sakano et al., arXiv:1205.3005)."}, "notes": ["The bands, and so the gap, were made self-consistent with spin–orbit coupling, with no atom moved.", "The crystal has an inversion, which with time reversal keeps every level twofold, so no band's spins are split.", "Coordinates of k are in the reciprocal axes of the conventional cell.", "The remaining notes are on the crystal's structure and ground state.", "The gap in r²SCAN is typically 20 to 30% too narrow, by our tests."], "structure": {"cell": {"a": 4.657, "b": 11.904, "c": 4.932}, "sites": [["Mg", "4c", 0, 0.174, 0.25], ["Te", "4c", 0, 0.4231, 0.25], ["O", "8d", 0.2277, 0.4515, 0.5764], ["O", "8d", 0.2301, 0.3153, 0.0922]], "relaxed_in": "r²SCAN", "starting_structure": "a guess, made by putting other elements into another crystal's structure, and relaxing or resizing it with learned potentials"}, "values": {"r²SCAN_gap_without_the_coupling_eV": 2.75, "r²SCAN_gap_with_the_coupling_eV": 2.75, "valence_top_at": "near k = (0.42, 0, 0)", "conduction_bottom_at": "Γ", "valence_spin_splitting_meV": 0, "valence_spin_splitting_coefficient_α_eV_Å": 0, "conduction_spin_splitting_meV": 0, "conduction_spin_splitting_coefficient_α_eV_Å": 0}, "ground_state": {"method": "r²SCAN", "program": "dft", "energy_above_hull_meV_per_atom": 35, "magnetic_order": "none"}, "notes_on_the_results": {"notes": ["Without the coupling, neither edge is a threefold level that lies clear of the other bands, so no split-off energy is given.", "The remaining notes are on the crystal's structure and ground state.", "The crystal lies 35 meV per atom above another structure of this formula, one from the Materials Project in space group P2/c."]}, "run_times": {"this_property": ["r²SCAN+SOC single point with band energies (24 atoms, 32 k-points, with a search for the band edges over many further k-points): 17 s on 16 vCPUs (Intel Xeon)."]}}